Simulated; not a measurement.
{"formula": "In2S3", "space_group": "Imm2", "property": "refractive index and optical absorption", "method": {"name": "r²SCAN+rVV10 by independent particles, moved to HSE06's gap, without excitons, local fields, phonons or spin–orbit coupling", "program": "dft", "known_error": "In our tests on 54 crystals with direct gaps over 1.2 eV, it missed the refractive index measured below the gap by 3% on average, while Abbe numbers were about a quarter too high, and absorption near the edge was often only half the measured."}, "notes": ["The onsets share the error of HSE06's gap. In our tests on 150 semiconductors to which it gave 1 to 4 eV, HSE06 missed the measured gap by 0.3 eV on average, and was up to about 1 eV too narrow in ionic ones.", "The remaining notes are on the crystal's structure and ground state.", "The gap in r²SCAN+rVV10 is typically 20 to 30% too narrow, by our tests."], "caution": "Some of these results are doubtful; see the notes after them.", "structure": {"cell": {"a": 3.944, "b": 11.964, "c": 5.482}, "sites": [["In", "4d", 0, 0.1565, 0], ["S", "2a", 0, 0, 0.2718], ["S", "4d", 0, 0.3409, 0.2165]], "relaxed_in": "r²SCAN+rVV10", "starting_structure": "a calculated one from the Alexandria database"}, "values": {"refractive_index_at_long_wavelengths": 2.37, "electronic_permittivity": 5.61, "refractive_index_at_589_nm": 2.55, "refractive_index_at_589_nm_by_polarisation": {"along a": 2.52, "along b": 2.54, "along c": 2.58}, "birefringence_at_long_wavelengths": 0.071, "birefringence_at_589_nm": 0.058, "abbe_number": null, "onset_of_direct_absorption_at_1_per_μm_eV": 2.12, "onset_above_band_gap_eV": 0.29, "onset_of_direct_absorption_at_10_per_μm_eV": 3.61, "direct_absorption_at_589_nm_per_μm": 0.97, "efficiency_of_an_ideal_solar_cell_0.5_μm_thick_by_direct_absorption_percent": 17.6}, "measured": ["Measured on In2S3 (β, I41/amd): electronic permittivity 6.5 (300 K, n-type).", "Measured on In2S3 (γ, P-3m1): refractive index 2.84 (300 K, Sb-doped).", "Measured on In2S3 (γ, P-3m1): refractive index 3.06 (300 K, As-doped)."], "ground_state": {"method": "r²SCAN+rVV10", "program": "dft", "energy_above_hull_meV_per_atom": 69, "magnetic_order": "none"}, "notes_on_the_results": {"notes": ["Every transition is moved up by 0.63 eV, which makes the least direct gap 1.89 eV, as in HSE06. The band gap in HSE06 is 1.83 eV, and without phonons nothing is absorbed between the two.", "The transition across r²SCAN+rVV10's least direct gap, at Γ, is allowed: its Kane energy 2|p|²/m is 1.07 eV, as a mean over polarisations (3.2 along a, 0.00 along b and 0.00 along c).", "Some polarisation reaches 1 per μm at 1.92 eV, and at 2.71 eV all of them do, a spread of 0.79 eV. By axis, it is first reached at 1.92 eV along a, 2.71 eV along b and 2.59 eV along c.", "Up to 9 eV, the mean ε₂, smoothed, has peaks of 6.9 at 5.0 eV, 9.5 at 6.5 eV and 7.4 at 7.9 eV.", "Light of 589 nm lies above the direct gap, so the index there is the real part of a complex one, which we haven't tested and which can change fast with the wavelength. The mean index rises by 0.1022 from 656 to 486 nm, for an Abbe number of 15.1, which doesn't count, since the crystal absorbs at or near those wavelengths.", "Sunlight (AM1.5G) offers 18.7 mA/cm² above the band gap of 1.83 eV, of which a film 500 nm thick on a mirror, with no reflection at its front, absorbs 12.5 by direct transitions. With only the radiative loss of a perfect absorber with that gap, a film's efficiency would be 17.6%.", "The remaining notes are on the crystal's structure and ground state.", "The crystal lies 69 meV per atom above another structure of this formula, a measured one (COD 4000813) in space group I4_1/amd."]}, "run_times": {"this_property": ["HSE06 single point with band energies (5 atoms, 135 k-points, bands at 2 k-points): 21 s on 16 vCPUs (AMD EPYC).", "r²SCAN+rVV10 single point with independent-particle optics, 2 runs (5 atoms, 128 k-points): 17 s (1 k-point for the optics, 9 empty bands) and 64 s (25 empty bands) on 4 vCPUs (AMD EPYC).", "Together these used 11 vCPU-minutes."]}}